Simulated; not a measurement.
{"formula": "Zn4O(AsO4)2", "space_group": "P2_1/c", "property": "point defect", "of": {"defect": "interstitial H"}, "method": {"name": "DD-RSH-CAM supercell at one k-point, with the atoms held where r²SCAN left them after a search in PBEsol, and corrected for its size", "program": "VASP 6.6.1, with our DFT code for the band gap and the permittivities, and pydefect 0.10.1 for the correction", "known_error": "Hydrogen's levels were 0.13 eV from measured ones on average in eight semiconductors, though in wide gaps it came out deep where a shallow state is also seen."}, "notes": ["Charges from +1 to −1 were calculated, in a supercell of 120 atoms whose images lie 10.4 Å apart. There, at one mean-value k-point, away from Γ, VASP relaxed twelve defect structures with PBEsol, and then, with r²SCAN, the best at each charge that the defect held. A relaxation stops, often at its first step in the second functional, once it is predicted to gain under 4 meV more in the first or 8 meV in the second, and that gain is counted. One that runs out of steps may have up to 50 meV left. The size correction (after Kumagai and Oba) uses a static permittivity of 8.8 to 14.5 by axis.", "Only its likeliest places were calculated, so a lower one may have been missed. Only the nearest neighbours are listed, so longer bonds may be left out.", "The remaining notes are on the crystal's structure and ground state.", "The gap of an oxide of Zn, Cd, In or tetravalent Sn in r²SCAN is often half the real one."], "caution": "Some of these results are doubtful; see the notes after them.", "structure": {"cell": {"a": 9.798, "b": 8.184, "c": 10.41, "beta": 120.9}, "sites": [["Zn", "4e", 0.0162, 0.1927, 0.0059], ["Zn", "4e", 0.295, 0.7428, 0.9578], ["Zn", "4e", 0.3457, 0.1816, 0.5226], ["Zn", "4e", 0.3986, 0.0207, 0.8453], ["As", "4e", 0.0013, 0.5166, 0.2146], ["As", "4e", 0.3431, 0.5048, 0.7348], ["O", "4e", 0.022, 0.0001, 0.1363], ["O", "4e", 0.055, 0.6572, 0.8867], ["O", "4e", 0.1053, 0.1709, 0.4043], ["O", "4e", 0.1931, 0.5725, 0.2838], ["O", "4e", 0.2604, 0.6631, 0.6154], ["O", "4e", 0.278, 0.1799, 0.1547], ["O", "4e", 0.3246, 0.5244, 0.8869], ["O", "4e", 0.4545, 0.0147, 0.6927], ["O", "4e", 0.4947, 0.1742, 0.0087]], "relaxed_in": "r²SCAN", "starting_structure": "a measured one from the Crystallography Open Database"}, "values": {"host_band_gap_eV": 5.72, "stable_charges": [1, -1], "further_charges_may_be_stable": true, "transition_levels": [{"charges": "+1/-1", "above_valence_band_eV": 5.61, "below_conduction_band_eV": 0.11}]}, "ground_state": {"method": "r²SCAN", "program": "our DFT code", "energy_above_hull_meV_per_atom": 0, "magnetic_order": "none"}, "notes_on_the_results": {"notes": ["VASP then ran DD-RSH-CAM on three of the defect's structures and on the perfect cell, with the atoms held. Those are the states that were stable in r²SCAN or might become so, and the hybrid hasn't tested any other charge. The valence-band top is the perfect cell's highest level, moved by r²SCAN's step from its k-point to the true top, and the gap of 5.7 eV is DD-RSH-CAM's by our DFT code. DD-RSH-CAM's share of exact exchange falls from 100% at short range to 28% at long range, which is the inverse of the crystal's electronic permittivity, and is half way between at 0.3 Å.", "As the Fermi level rises through the gap, the defect's charge goes from +1 to −1. (+1/−1) lies 5.61 eV above the valence-band top and 0.11 eV below the conduction-band bottom. It takes more than one electron at once, but there the charge 0 lies 0.08 eV higher by a hydrogen-like estimate, so near that a negative U isn't shown.", "Counting from the valence-band top, the study from r²SCAN's energies, in HSE06's gap of 3.8 eV, has (+1/0) shallow, about 0.035 eV from the conduction-band bottom by a hydrogen-like model.", "At a charge of +1, it has 1 O at 1.00 Å, and one Zn atom has moved 0.8 Å away from it. At a charge of −1, it has 1 As at 1.56 Å.", "In DD-RSH-CAM some of the charge is in a band at a charge of 0, so that state is left out.", "At a charge of −1, DD-RSH-CAM leaves a force of 1.0 eV/Å, net of any in the perfect cell, on an atom, so that state might gain up to some tenths of an eV by relaxing.", "A charge of 0 came out stable in r²SCAN, and here its energy is only an estimate, so the level that skips it may be false.", "The level (+1/−1) lies so near the conduction-band bottom that the charge −1 may not be stable. In our tests on nine oxides of Zn, Cd or main-group metals, DD-RSH-CAM's gap was always wider than the measured one, by 0.7 eV on average. So this gap may be too wide, and levels may lie nearer one edge or both than is given.", "Another form of this crystal is 1 meV per atom lower, so this one may be unstable to a distortion that this supercell can't hold."]}, "run_times": {"this_property": ["Our DFT code, r²SCAN DFPT permittivity and Born charges with their ground state (60 atoms, 24 k-points, further k-points of its own for the field's response): 3.0 min on 16 vCPUs (AMD EPYC).", "Our DFT code, RPA@r²SCAN dielectric matrix at one q-point with its ground state (60 atoms, 1 k-point, 2,988 empty bands, 100 eV screening cutoff): 3.4 min on 16 vCPUs (AMD EPYC).", "Our DFT code, DD-RSH-CAM single point (60 atoms, 20 k-points): 15 min on 32 vCPUs (AMD EPYC).", "Our DFT code, DD-RSH-CAM's screened stand-in single point with band energies (60 atoms, 20 k-points, bands at 1 k-point): 58 min on 32 vCPUs (AMD EPYC).", "Our DFT code, r²SCAN single point (60 atoms, 16 k-points): 12 s on 16 vCPUs (AMD EPYC).", "Our DFT code, HSE06 single point with band energies (60 atoms, 20 k-points, bands at 1 k-point): 49 min on 32 vCPUs (AMD EPYC).", "Our DFT code, r²SCAN single point with band energies (60 atoms, 36 k-points, bands at 4 k-points): 19 s on 16 vCPUs (AMD EPYC).", "Our DFT code, r²SCAN DFPT Γ-point phonons, permittivity and Born charges with their ground state (60 atoms, 24 k-points, further k-points of its own for the field's response): 12 min on 16 vCPUs (AMD EPYC).", "pydefect, finite-size charge corrections, 17 runs: 2 to 4 s each on 4 vCPUs (AMD EPYC), summing to 44 s.", "Its runs, timed or not, include those on the perfect crystal, and the semilocal search for the defect's structures."]}}